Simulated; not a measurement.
{"formula": "PrAlO3", "space_group": "R-3c", "property": "the elastic constants, and the bulk, shear and Young's moduli", "method": {"name": "small strains, starting from the crystal as relaxed in r²SCAN+D3", "program": "our DFT code", "run_in": "r²SCAN+D3", "as_run": ["Our DFT code strained the relaxed crystal, in r²SCAN+D3."], "in_general": "The cell is strained slightly along each independent direction, its atoms are relaxed, and the elastic constants are read from the stresses, in the ground state's own method and magnetic order. The moduli are Hill's means for a dense polycrystal at 0 K. They say how a perfect crystal gives at first, and nothing of when it yields or breaks. Our DFT code, VASP or ABINIT gives the forces and stresses, and our own scripts fit the constants to them. Outside our DFT code they also relax the atoms, and they correct VASP's stress for its cutoff.", "caveats": ["Our PAW files hold the 4f electrons of Pr in the core, as those of a trivalent ion, so its 4f moments and levels are left out unless a method treats that shell by name."]}, "notes": ["Our DFT code strained the relaxed crystal, in r²SCAN+D3."], "structure": {"cell": {"a": 5.336, "c": 12.957}, "sites": [["Pr", "6a", 0, 0, 0.25], ["Al", "6b", 0, 0, 0], ["O", "18e", 0.4597, 0, 0.25]], "relaxed_in": "r²SCAN+D3", "starting_structure": "a calculated one from the Materials Project"}, "values": {"bulk_modulus_in_GPa": 210, "shear_modulus_in_GPa": 126, "Young's_modulus_in_GPa": 315}, "notes_on_the_results": {"notes": ["Elastic constants in GPa (atoms relaxed under strains of about 1%, x along a and y in the plane of a and b): C₁₁ = 376, C₁₂ = 144, C₁₃ = 102, C₃₃ = 442, C₄₄ = 133, C₁₄ = 39.7.", "A polycrystal, by Hill's mean: bulk modulus 210 GPa, shear modulus 126 GPa, Young's modulus 315 GPa, Poisson's ratio 0.25."]}, "run_times": {"this_calculation": ["Our DFT code, r²SCAN+D3 relaxation in a fixed cell for the elastic constants, 4 runs (10 atoms, 6×6×6 k-mesh): from 10 s (6 steps) to 25 s (7 steps) on 16 vCPUs (AMD EPYC), summing to 72 s.", "Our DFT code, r²SCAN+D3 relaxation in a fixed cell for the elastic constants (10 atoms, 6×6×6 k-mesh, 1 step): 10 s on 4 vCPUs (AMD EPYC).", "Together these used 20 vCPU-minutes."]}}